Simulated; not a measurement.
{"formula": "BiInTaO6", "space_group": "P4_2nm", "property": "band gap", "method": {"name": "HSE06, without phonons or spin–orbit coupling, but for the values that name the coupling", "program": "dft", "known_error": "In our tests HSE06 closed several narrow gaps, of up to 0.3 eV, and an optical one of 0.75 eV. A zero can also be false where the real crystal has a lower symmetry."}, "notes": ["The calculation keeps the crystal's symmetry, so it could miss a gap that needs orbitals or charges to order, or atoms to pair."], "caution": "The crystal's structure or ground state is in some doubt; see the notes after the results.", "structure": {"cell": {"a": 4.886, "c": 9.988}, "sites": [["Bi", "2a", 0, 0, 0], ["In", "2a", 0, 0, 0.3275], ["Ta", "2a", 0, 0, 0.667], ["O", "4c", 0.1814, 0.1814, 0.5045], ["O", "4c", 0.1923, 0.1923, 0.8088], ["O", "4c", 0.2103, 0.2103, 0.1648]], "relaxed_in": "r²SCAN", "starting_structure": "a calculated one from the Alexandria database"}, "values": {"band_gap_eV": 0.0, "band_gap_with_spin_orbit_eV": 0.0}, "ground_state": {"method": "r²SCAN", "program": "dft", "energy_above_hull_meV_per_atom": 99, "band_gap_eV": 0.0, "band_gap_with_spin_orbit_eV": 0.0, "magnetic_order": "none"}, "notes_on_the_results": {"notes": ["When HSE06 is made self-consistent with spin–orbit coupling, there is still no gap.", "The remaining notes are on the crystal's structure and ground state.", "By the formula's charges, its Bi has a partly filled s shell, so in the real crystal those ions may split into two valences and open a gap. In our tests BaBiO₃, SrBiO₃ and BiO₂ were metals with one Bi site, but had gaps in lower forms with two."]}, "run_times": {"this_property": ["HSE06 single point with band energies (18 atoms, 64 k-points, bands at 1 k-point): 40 s on 16 vCPUs (AMD EPYC).", "HSE06 single point (18 atoms, 64 k-points): 25 s on 16 vCPUs (AMD EPYC).", "r²SCAN+SOC single point with band energies (18 atoms, 128 k-points, with a search for the band edges over many further k-points): 26 s on 16 vCPUs (AMD EPYC).", "HSE06+SOC single point with band energies (18 atoms, 64 k-points, bands at 1 k-point): 3.4 min on 32 vCPUs (AMD EPYC).", "Together these used 2.2 vCPU-hours."]}}